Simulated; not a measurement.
{"formula": "Li3NpSn2S6", "space_group": "C2/m", "property": "band gap", "method": {"name": "HSE06, without phonons or spin–orbit coupling", "program": "dft", "known_error": "In our tests HSE06 left no gap in two magnets that are measured to have one of about 1 eV or more."}, "notes": ["The calculation keeps the crystal's symmetry, so it could miss a gap that needs orbitals or charges to order, or atoms to pair.", "The remaining notes are on the crystal's structure and ground state.", "A partly filled 5f shell has several states in r²SCAN, and a calculation can end in one that is up to 0.1 eV per atom above the lowest, with another gap and another ranking of the magnetic orders.", "The ground state's moments on neptunium are the spins alone, without the orbital moments that spin–orbit coupling brings. The real moments on neptunium, and their order, may be quite different, or they may vanish.", "r²SCAN can give a metal moments that are too large, or that the real one lacks, and can choose the wrong order."], "caution": "Some of these results are doubtful; see the notes after them.", "structure": {"cell": {"a": 6.884, "b": 11.843, "c": 6.541, "beta": 110.77}, "sites": [["Li", "2a", 0, 0, 0], ["Li", "4g", 0, 0.3281, 0], ["Np", "2d", 0, 0.5, 0.5], ["Sn", "4h", 0, 0.1656, 0.5], ["S", "4i", 0.2637, 0, 0.7509], ["S", "8j", 0.2466, 0.3385, 0.7535]], "relaxed_in": "r²SCAN", "starting_structure": "a calculated one from the Alexandria database"}, "values": {"band_gap_eV": 0.0}, "ground_state": {"method": "r²SCAN", "program": "dft", "energy_above_hull_meV_per_atom": 74, "band_gap_eV": 0.0, "band_gap_with_spin_orbit_eV": 0.0, "magnetic_order": "antiferromagnetic", "kind_of_order_is_decided_in_this_method": false}, "notes_on_the_results": {"notes": ["HSE06's state is the lower of two that were found with the d or f orbitals filled differently, by 6 meV per atom.", "The remaining notes are on the crystal's structure and ground state.", "The magnetic order is undecided, since the lowest states are too close to rank with confidence.", "The ground state's Fermi level lies about 0.4 eV below a gap of about 0.3 eV, with 2 holes between them for every 24 atoms. r²SCAN puts the filled 5f levels of neptunium too high and the empty ones too low, which can close a gap."]}, "run_times": {"this_property": ["HSE06 single point with band energies, 2 runs (24 atoms, 32 k-points, bands at 9 k-points, spin-polarised): 16 to 29 min each on 32 vCPUs (Intel Xeon).", "PBEsol+U single point, with its SCF unconverged (24 atoms, 6 k-points, spin-polarised): 2.4 min on 4 vCPUs (Intel Xeon).", "PBEsol+U single point, 3 runs (24 atoms, 6 k-points, spin-polarised): 23 s to 5.8 min each on 4 vCPUs (Intel Xeon), summing to 7.0 min.", "PBEsol+U search for the lowest filling of the orbitals (24 atoms, 6 k-points, spin-polarised, light settings): 3.9 min on 4 vCPUs (Intel Xeon).", "Together these used 25 vCPU-hours."]}}